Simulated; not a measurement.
{"formula": "MoSi2", "space_group": "P6_222", "property": "core-level binding energy in X-ray photoemission", "of": {"line": "Si 2p3/2"}, "method": {"name": "HSE06 without the valence electrons' spin–orbit coupling, with a core electron taken out of one atom in a supercell of 72 atoms, and the valence electrons relaxed (ΔSCF)", "program": "dft", "known_error": "In our tests without moments, this calculation in HSE06 missed 25 measured lines of B to Ti by 0.45 eV on average, mostly on the low side."}, "notes": ["The hole leaves the supercell charged. The DFT code adds 0.07 eV for its periodic images, with the electrons' permittivity of 23.7 to 26.5 that it gives in r²SCAN.", "Counted from the valence band's top, an energy tells as much of that top as of the atom's charge, and a spectrum that is counted from the Fermi level would lie higher.", "The energies are the calculation's own, with no measured line to set their scale. In the supercell, the DFT code's search for a lower state of the electrons was off. Satellites, vibrations and surfaces are left out.", "The remaining notes are on the crystal's structure and ground state.", "A real form can lie above another if it is made at high pressure or temperature. DFT can also misrank two forms, as r²SCAN puts rutile above anatase, and hcp Co above bcc.", "In an intermetallic compound, boride, carbide or silicide of a transition metal, the gap in r²SCAN can be too wide as well as too narrow."], "structure": {"cell": {"a": 4.584, "c": 6.576}, "sites": [["Mo", "3c", 0.5, 0, 0], ["Si", "6i", 0.1639, 0.3278, 0]], "relaxed_in": "r²SCAN", "starting_structure": "a calculated one from the Materials Project"}, "values": {"binding_energy_from_the_valence_band_top_eV": 100.12, "counted_from": "the valence band's top"}, "ground_state": {"method": "r²SCAN", "program": "dft", "energy_above_hull_meV_per_atom": 30, "magnetic_order": "none"}, "notes_on_the_results": {"notes": ["The same calculation in plain r²SCAN gives 101.93 eV. Part of that difference is the core's own, and alike in all of the element's crystals.", "The remaining notes are on the crystal's structure and ground state.", "The crystal lies 30 meV per atom above another structure of this formula, a measured one (COD 1010282) in space group I4/mmm."]}, "run_times": {"this_property": ["HSE06 single point (9 atoms, 144 k-points): 24 s on 16 vCPUs (AMD EPYC).", "r²SCAN DFPT permittivity and Born charges with their ground state (9 atoms, 384 k-points, 1,152-point k-mesh for the density and further k-points of its own for the field's response): 35 s on 16 vCPUs (AMD EPYC).", "pydefect, image-charge correction: 2 s on 4 vCPUs (AMD EPYC).", "HSE06 ΔSCF core-level binding energy from a ground state and a spin-polarised core-hole run (72 atoms, 18 k-points): 29 min on 32 vCPUs (Intel Xeon).", "r²SCAN single point (9 atoms, 144 k-points): 6 s on 4 vCPUs (AMD EPYC).", "r²SCAN ΔSCF core-level binding energy from a ground state and a spin-polarised core-hole run (72 atoms, 18 k-points): 2.2 min on 16 vCPUs (AMD EPYC).", "Together these used 16 vCPU-hours."]}}